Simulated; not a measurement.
{"series": "Core levels after a step on amorphous SiO₂ with 4.1 OH per nm²: MoCl₅ loses one Cl after another, the first as it arrives from the gas", "what_changes": "the number of ligands already lost", "about": "These values are gathered from the members' own records, and the series may have further members that aren't given here. A pair of members is compared in the methods that have both. The methods disagree on it if two put it in opposite orders, each by more than any stated margin, and it's otherwise too close to tell if one is within that margin. Signs are counted likewise. A percentage is null where the mean size is within the margin. Agreement between methods doesn't show that they're right.", "quantities": [{"quantity": "Mo 3d5/2 binding energy from the clean face's vacuum level, in eV", "methods_and_checks": ["Plane-wave PAW DFT in VASP 6.6.1, as the difference of total energies with and without a core hole, corrected on a surface for the hole's periodic images. Each functional takes the same structure, which r²SCAN+rVV10 in our DFT code relaxed, mostly from a learned potential's proposal. Each element's binding energies are tied to one measured line, so the functionals' agreement on their size shows little, and it's their changes between members that test them. The runs have a frozen core, and on our test molecules r²SCAN's 2p shifts of Al, Si, P and S were on average 6 to 7% larger than all-electron PySCF's, by up to 0.6 eV, and some metals' were off by as large a share or more. A small shift whose initial- and final-state parts nearly cancel can be off by a larger one. A member with unlike atoms of an element gives the sort that its note names. Unless the quantity names an element, that atom can be of another element from one member to the next, as the one that binds comes first. Outside metals each face has its own zero, its vacuum level, so a change of binding energy between faces includes that of their potentials, and spectra wouldn't show it as it stands. Members can differ in their site and coverage, and their own records have the known errors."], "members": [{"member": "1", "note": "3d5/2 of Mo in Cl3Mo, bonded to 3 Cl, and to 2 O of the surface; its own record has a doubt; its sort is unchecked against measurements. Its energy was slow to settle, probably as electrons drifted into a level that the hole pulls down, so every functional's value may include some or all of that transfer.", "r²SCAN": 238.71, "HSE06": 239.5, "PBEsol": 238.13}, {"member": "2", "note": "3d5/2 of Mo in Cl2Mo, bonded to 2 Cl, and to 3 O of the surface; its own record has a doubt; its sort is unchecked against measurements", "r²SCAN": 238.43, "HSE06": 239.22, "PBEsol": 237.87}], "agreement": {"margin": 0.1, "all methods": {"on_each_member's_sign": {"agree": 2, "disagree": 0}, "on_each_pair's_order": {"agree": 1, "disagree": 0}}, "HSE06 against r²SCAN": {"on_each_member's_sign": {"agree": 2, "disagree": 0}, "on_each_pair's_order": {"agree": 1, "disagree": 0}, "mean_difference": 0.79, "mean_absolute_difference_as_percent_of_the_mean_size": 0.3, "mean_absolute_difference_in_changes_between_members_as_percent_of_their_mean_size": 0.0}, "PBEsol against r²SCAN": {"on_each_member's_sign": {"agree": 2, "disagree": 0}, "on_each_pair's_order": {"agree": 1, "disagree": 0}, "mean_difference": -0.57, "mean_absolute_difference_as_percent_of_the_mean_size": 0.2, "mean_absolute_difference_in_changes_between_members_as_percent_of_their_mean_size": 7.1}}}, {"quantity": "Cl 2p3/2 binding energy from the clean face's vacuum level, in eV", "methods_and_checks": ["Plane-wave PAW DFT in VASP 6.6.1, as the difference of total energies with and without a core hole, corrected on a surface for the hole's periodic images. Each functional takes the same structure, which r²SCAN+rVV10 in our DFT code relaxed, mostly from a learned potential's proposal. Each element's binding energies are tied to one measured line, so the functionals' agreement on their size shows little, and it's their changes between members that test them. The runs have a frozen core, and on our test molecules r²SCAN's 2p shifts of Al, Si, P and S were on average 6 to 7% larger than all-electron PySCF's, by up to 0.6 eV, and some metals' were off by as large a share or more. A small shift whose initial- and final-state parts nearly cancel can be off by a larger one. A member with unlike atoms of an element gives the sort that its note names. Unless the quantity names an element, that atom can be of another element from one member to the next, as the one that binds comes first. Outside metals each face has its own zero, its vacuum level, so a change of binding energy between faces includes that of their potentials, and spectra wouldn't show it as it stands. Members can differ in their site and coverage, and their own records have the known errors."], "members": [{"member": "1", "note": "2p3/2 of Cl in Cl3Mo, bonded to Mo; its sort is unchecked against measurements", "r²SCAN": 204.89, "HSE06": 204.96, "PBEsol": 204.88}, {"member": "2", "note": "2p3/2 of Cl in Cl2Mo, bonded to Mo; the mean of 1 at 204.78 and 1 at 205.41 in r²SCAN; its sort is unchecked against measurements", "r²SCAN": 205.09, "HSE06": 205.19, "PBEsol": 205.07}], "agreement": {"margin": 0.1, "all methods": {"on_each_member's_sign": {"agree": 2, "disagree": 0}, "on_each_pair's_order": {"agree": 1, "disagree": 0}}, "HSE06 against r²SCAN": {"on_each_member's_sign": {"agree": 2, "disagree": 0}, "on_each_pair's_order": {"agree": 1, "disagree": 0}, "mean_difference": 0.085, "mean_absolute_difference_as_percent_of_the_mean_size": 0.0, "mean_absolute_difference_in_changes_between_members_as_percent_of_their_mean_size": 15.0}, "PBEsol against r²SCAN": {"on_each_member's_sign": {"agree": 2, "disagree": 0}, "on_each_pair's_order": {"agree": 1, "disagree": 0}, "mean_difference": -0.015, "mean_absolute_difference_as_percent_of_the_mean_size": 0.0, "mean_absolute_difference_in_changes_between_members_as_percent_of_their_mean_size": 5.0}}}, {"quantity": "shift from the substrate's own line, of a surface atom that the species has changed, in eV", "methods_and_checks": ["Plane-wave PAW DFT in VASP 6.6.1, as the difference of total energies with and without a core hole, corrected on a surface for the hole's periodic images. Each functional takes the same structure, which r²SCAN+rVV10 in our DFT code relaxed, mostly from a learned potential's proposal. Each element's binding energies are tied to one measured line, so the functionals' agreement on their size shows little, and it's their changes between members that test them. The runs have a frozen core, and on our test molecules r²SCAN's 2p shifts of Al, Si, P and S were on average 6 to 7% larger than all-electron PySCF's, by up to 0.6 eV, and some metals' were off by as large a share or more. A small shift whose initial- and final-state parts nearly cancel can be off by a larger one. A member with unlike atoms of an element gives the sort that its note names. Unless the quantity names an element, that atom can be of another element from one member to the next, as the one that binds comes first. Outside metals each face has its own zero, its vacuum level, so a change of binding energy between faces includes that of their potentials, and spectra wouldn't show it as it stands. Members can differ in their site and coverage, and their own records have the known errors."], "members": [{"member": "1", "note": "1s of surface O bonded to Si, and to Mo of the species; the mean of 1 at -0.22 and 1 at 0.53 in r²SCAN; its sort is unchecked against measurements", "r²SCAN": 0.16, "HSE06": 0.23, "PBEsol": 0.2}, {"member": "2", "note": "1s of surface O bonded to Si, and to Mo of the species; the mean of 1 at -1.46 and 2 at -0.52 in r²SCAN; its sort is unchecked against measurements", "r²SCAN": -0.83, "HSE06": -0.75, "PBEsol": -0.76}], "agreement": {"margin": 0.1, "all methods": {"on_each_member's_sign": {"agree": 2, "disagree": 0}, "on_each_pair's_order": {"agree": 1, "disagree": 0}}, "HSE06 against r²SCAN": {"on_each_member's_sign": {"agree": 2, "disagree": 0}, "on_each_pair's_order": {"agree": 1, "disagree": 0}, "mean_difference": 0.075, "mean_absolute_difference_as_percent_of_the_mean_size": 15.2, "mean_absolute_difference_in_changes_between_members_as_percent_of_their_mean_size": 1.0}, "PBEsol against r²SCAN": {"on_each_member's_sign": {"agree": 2, "disagree": 0}, "on_each_pair's_order": {"agree": 1, "disagree": 0}, "mean_difference": 0.055, "mean_absolute_difference_as_percent_of_the_mean_size": 11.1, "mean_absolute_difference_in_changes_between_members_as_percent_of_their_mean_size": 3.0}}}]}